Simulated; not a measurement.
{"formula": "RbSO3F", "space_group": "Pnma", "property": "electric field gradients and quadrupole couplings", "method": {"name": "r²SCAN", "program": "dft", "known_error": "In our tests on 74 crystals, 83 quadrupole couplings of various elements lay typically 10% from the measured ones, and within 25% four times in five, though small ones can be far off."}, "notes": ["The gradients are for atoms at rest. Vzz is the tensor's principal value of largest size. A coupling is the size of eQVzz/h, for the isotope's tabulated quadrupole moment Q (Stone, IAEA, INDC(NDS)-0833, 2021). A site's number counts its element's sites in the structure's order.", "The remaining notes are on the crystal's structure and ground state.", "The gap in r²SCAN is typically 20 to 30% too narrow, by our tests."], "values": {"sites": {"Rb": {"Vzz_1e21_V_per_m2": -2.61, "asymmetry": 0.36, "Vzz_axis": "at 47° to its shortest bond (to O)", "isotope": "87Rb", "quadrupole_coupling_size_MHz": 8.42, "highest_NQR_line_MHz": 4.3}, "S": {"Vzz_1e21_V_per_m2": 10.3, "asymmetry": 0.05, "isotope": "33S", "quadrupole_coupling_size_MHz": 17.3, "highest_NQR_line_MHz": 8.67}, "O1": {"Vzz_1e21_V_per_m2": 12.6, "asymmetry": 0.3, "isotope": "17O", "quadrupole_coupling_size_MHz": 7.8, "highest_NQR_line_MHz": 2.3}, "O2": {"Vzz_1e21_V_per_m2": 12.8, "asymmetry": 0.28, "isotope": "17O", "quadrupole_coupling_size_MHz": 7.95, "highest_NQR_line_MHz": 2.35}, "F": {"Vzz_1e21_V_per_m2": 22.7, "asymmetry": 0.01}}}, "structure": {"cell": {"a": 8.881, "b": 6.045, "c": 7.5}, "sites": [["Rb", "4c", 0.179, 0.25, 0.1636], ["S", "4c", 0.0579, 0.25, 0.7038], ["O", "4c", 0.4295, 0.25, 0.9128], ["O", "8d", 0.0826, 0.0488, 0.8039], ["F", "4c", 0.1996, 0.25, 0.5665]], "relaxed_in": "r²SCAN", "starting_structure": "a calculated one from the Materials Project"}, "ground_state": {"method": "r²SCAN", "program": "dft", "energy_above_hull_meV_per_atom": 0, "magnetic_order": "none"}, "run_times": {"this_property": ["r²SCAN single point with electric field gradients (24 atoms, 120 k-points): 13 s on 16 vCPUs (Intel Xeon)."]}}